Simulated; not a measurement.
{"formula": "V5WCr4", "space_group": "P4/mmm", "property": "electric field gradients and quadrupole couplings", "method": {"name": "r²SCAN", "program": "dft", "known_error": "In our tests on 74 crystals, none a known magnet or with a U, 83 quadrupole couplings lay typically 10% from the measured ones, but small ones can be far off, and in four salts with nearly degenerate d orbitals Fe's Mössbauer splittings were mostly 1.6 to 3 times too large."}, "notes": ["Spin–orbit coupling is left out, which can move the gradients at and beside W. In our tests it moved some heavy elements' by next to nothing, and Bi's in Bi₂Se₃ by over half.", "The gradients are those of the magnetic state, whose order, uneven filling of the orbitals or slight distortion can give a site a gradient or an asymmetry that the structure's symmetry forbids. An NQR line leaves out the hyperfine field of that order, which would split it.", "The remaining notes are on the crystal's structure and ground state.", "r²SCAN puts the magnetic metals Cr, Fe and Co too low in energy beside many of their compounds, so one that has been made can seem unstable, most of all where that element is among its competing phases.", "r²SCAN can give a metal moments that are too large, or that the real one lacks, and can choose the wrong order."], "caution": "Some of these results are doubtful; see the notes after them.", "structure": {"cell": {"a": 2.973, "c": 14.84}, "sites": [["V", "1a", 0, 0, 0], ["V", "2g", 0, 0, 0.1958], ["V", "2g", 0, 0, 0.393], ["W", "1d", 0.5, 0.5, 0.5], ["Cr", "2h", 0.5, 0.5, 0.0986], ["Cr", "2h", 0.5, 0.5, 0.2957]], "relaxed_in": "r²SCAN", "starting_structure": "a calculated one from the Alexandria database"}, "values": {"sites": null}, "ground_state": {"method": "r²SCAN", "program": "dft", "energy_above_hull_meV_per_atom": 40, "magnetic_order": "antiferromagnetic"}, "notes_on_the_results": {"notes": ["The gradients are for atoms at rest. Vzz is the tensor's principal value of largest size, in 10²¹ V/m², and η its asymmetry. C_Q is the size of eQVzz/h, for ⁵¹V, which has spin 7/2 and Q = −52 mb (Stone, IAEA, INDC(NDS)-0833, 2021). A site's number counts its element's sites in the structure's order. None is given as a value, since a gradient at V didn't settle.", "The gradient at V1 didn't settle, since its Vzz of about −0.18 changes by 0.11 on a coarser mesh of k-points.", "The gradient at V2 didn't settle, since its Vzz of about +0.05 changes by 0.11 on a coarser mesh of k-points.", "At V3, Vzz = +0.33 along c and η = 0, so ⁵¹V has C_Q = 0.419 MHz and its highest NQR line at 0.090 MHz. A coarser mesh of k-points changes it by 22%.", "By Löwdin's projections, V3's d orbitals hold 3.97 electrons, and dxy + dx²−y² − (dxz + dyz)/2 − dz² is 0.00, with z along the axis of Vzz. These counts move charge from anions to cations, so they compare only between sites with like neighbours, and to about 0.03 electron. A positive imbalance makes Vzz more positive, but uneven p orbitals, which aren't counted, often outweigh it.", "Vzz at other sites: W +1.26, Cr1 −0.06, Cr2 −0.32.", "At another element's site that isn't called unsure, a coarser mesh of k-points may change the gradient by up to a quarter, or by 0.04 × 10²¹ V/m² where it is small."]}, "run_times": {"this_property": ["r²SCAN single point with electric field gradients, 2 runs (20 atoms, spin-polarised): 97 s (324 k-points) and 2.7 min (900 k-points) on 16 vCPUs (AMD EPYC).", "r²SCAN single point (20 atoms, 338 k-points, spin-polarised): 2.1 min on 16 vCPUs (Intel Xeon).", "Together these used 1.7 vCPU-hours."]}}